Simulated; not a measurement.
{"material": "amorphous SiO₂/largely crystalline HfO₂ with an oxide layer of 50% La and 50% Mg", "family": "dipole layers between amorphous silica and largely crystalline hafnia", "design": {"dopant": "La", "codopant": "Mg", "share": 50}, "added_cations_1e14_per_cm2": {"La": 3.63, "Mg": 3.63}, "method": "Learned potentials made this structure. NEP89 quenched the two films, and PET-MAD relaxed them, and then, with every mass set to 25 u, melted the middle of the stack at 5000 K, held it at 3200 K for 4.5 ps, cooled it to 1400 K in 9 ps and then to 100 K, and relaxed it. r²SCAN at 500 eV (PAW, Γ point, dipole correction) then relaxed it for up to 12 steps, towards 0.12 eV/Å. Atoms tagged 0 stayed where the potentials put them, and those tagged 2 moved as one body. The undoped stacks' and crystalline oxides' values were calculated beforehand in the DFT code, with the same PAW files. A threshold shift is the vacuum step of a blank, which is the same stack with a layer of HfO₂, less this stack's.", "check_against_measurements": "This method missed its check: for six elements, differences between mean shifts were 0.32 V off, where 0.25 was allowed and predicting no change gives 0.44. That supports a large change's direction, and not its size. The other quantities are unchecked.", "limits": "There is no silicon channel, gate metal or fixed charge, and the layer was put at the interface by hand. The potentials have no explicit long-range electrostatics. PET-MAD's energies favour large dipoles more than r²SCAN's do, so it probably exaggerates differences between layers. The slab's free faces can set its gap. The melt's height is fixed by an assumed volume for each oxide, which the added thickness mostly repeats.", "note": "This is one small glass. Its step scatters from glass to glass by 0.6 to 1.2 V, depending on the layer, so only the mean of many is a prediction. A state's shares are as the DFT code divides it among the atoms, and another division would give other shares.", "zero_of_the_shifts": "The blank only adds HfO₂ to HfO₂, which should shift nothing, yet its vacuum step lies 0.26 ± 0.05 V from that of the stack with no layer, for an unknown cause. So the zero of these shifts is unsure by about that much, and those from the blank were mostly more negative than the measured ones.", "threshold_shift_of_all_cells_V": {"mean": -0.512, "standard_error": 0.077, "cells": 128, "mean_from_the_stack_with_no_layer": -0.247}, "r2SCAN": {"vacuum_step_hafnia_less_silica_eV": -1.78, "slab_gap_eV": 4.129, "highest_filled_state_shares": {"O": 0.95, "Si": 0.0, "Hf": 0.03, "La": 0.01, "Mg": 0.0}, "lowest_empty_state_shares": {"O": 0.42, "Si": 0.0, "Hf": 0.58, "La": 0.0, "Mg": 0.0}, "threshold_shift_V": 0.003, "largest_force_left_eV_per_angstrom": 0.078, "dopants": {"La": {"effective_coordination_number": 6.15, "oxygen_bond_angstrom": 2.474, "share_of_its_oxygens_on_Si": 0.5, "share_of_its_oxygens_on_Hf": 0.64}, "Mg": {"effective_coordination_number": 4.01, "oxygen_bond_angstrom": 2.002, "share_of_its_oxygens_on_Si": 0.73, "share_of_its_oxygens_on_Hf": 0.4}}, "Si_O_Si_bridges": 40, "oxygens_on_one_Si": 16, "O_O_bonds": 0}, "structure_from_the_learned_potentials": {"cell_angstrom": [10.5, 10.5, 29.0], "elements": "O O Si O Si Si Si O O O O Si O O O O O O O Si O Si O Si O Si Si O O Si O Si O O O O O Si O O Si O Si Si O O Si O O O O Si Si O O O Si O Si O O O O O O O O Si O Si Si O O O O O Hf O O Hf Hf Hf O O Hf O O O O O Hf O O Hf Hf Hf Hf O O O O O Hf O Hf O O O Hf O O O O O O O Hf Hf Hf Hf Hf O Hf Hf O O O O O O Hf O O Hf O O O Hf O O Hf O O O La O Mg Mg O O O O O O O Mg Mg O La La La O", "tags": "101011100100100101101010100100100100001110111010000001001110011101100010112121111111211222211212121111211221211222221111112121111111211112211111111111111111111111", "positions_angstrom": [[3.592, 1.222, 9.862], [4.858, 1.587, 7.54], [4.818, 6.601, 9.43], [4.294, 5.002, 6.618], [0.052, 2.558, 13.898], [3.692, 0.144, 11.091], [3.722, 4.497, 11.511], [9.667, 4.363, 6.023], [8.791, 8.791, 8.166], [7.564, 10.257, 15.328], [9.619, 6.216, 7.686], [8.195, 3.984, 6.644], [3.972, 5.487, 10.21], [8.882, 0.385, 5.072], [7.023, 5.058, 6.287], [7.921, 7.8, 14.201], [2.601, 3.229, 5.807], [9.77, 9.185, 13.043], [8.114, 3.505, 10.698], [2.325, 1.642, 5.908], [10.34, 6.692, 15.179], [7.65, 1.052, 5.917], [2.318, 3.726, 11.176], [9.894, 7.629, 8.422], [2.31, 10.052, 11.522], [5.708, 5.776, 6.875], [1.197, 8.036, 6.147], [7.872, 4.727, 17.392], [0.794, 8.129, 7.744], [0.125, 5.529, 6.592], [5.836, 7.168, 10.639], [8.999, 10.402, 8.172], [2.305, 1.253, 7.511], [4.478, 2.846, 14.08], [0.942, 1.291, 5.165], [7.701, 0.554, 7.469], [5.988, 5.991, 8.463], [3.509, 1.893, 8.417], [6.753, 1.862, 13.165], [0.046, 5.018, 11.463], [5.2, 2.203, 12.785], [0.524, 9.231, 5.294], [5.688, 8.536, 11.634], [10.422, 6.626, 11.416], [0.258, 2.49, 12.27], [8.339, 3.732, 8.24], [2.506, 9.864, 15.839], [3.242, 3.494, 8.427], [4.696, 9.592, 6.983], [5.389, 7.23, 6.214], [7.774, 2.646, 5.864], [4.857, 0.524, 6.282], [4.173, 8.086, 6.891], [0.057, 3.12, 9.717], [3.883, 7.493, 8.385], [3.593, 0.827, 5.299], [8.946, 2.791, 9.492], [1.076, 7.228, 12.321], [0.72, 3.566, 11.129], [1.544, 5.079, 7.252], [6.196, 0.616, 5.384], [7.265, 8.955, 11.874], [4.424, 0.875, 12.355], [10.238, 7.327, 9.961], [0.556, 6.672, 5.526], [9.002, 1.094, 9.396], [4.949, 3.372, 11.611], [10.387, 0.167, 5.651], [2.803, 8.039, 6.03], [2.924, 4.26, 7.022], [8.47, 8.31, 12.77], [10.269, 0.291, 7.262], [4.956, 2.825, 20.64], [8.43, 1.068, 21.068], [6.044, 4.568, 22.105], [2.385, 0.832, 15.202], [1.769, 6.315, 23.082], [4.951, 6.32, 20.662], [10.036, 1.179, 14.601], [1.63, 6.609, 19.262], [3.519, 4.649, 17.534], [4.87, 10.032, 18.327], [8.253, 7.509, 17.176], [8.481, 7.996, 21.136], [9.454, 1.066, 22.86], [3.211, 0.782, 19.15], [1.55, 9.658, 17.146], [6.042, 1.068, 22.112], [8.24, 2.816, 23.206], [3.099, 8.066, 23.043], [6.932, 6.32, 21.487], [1.29, 3.394, 14.521], [4.469, 2.758, 16.966], [1.769, 9.812, 23.085], [3.988, 8.062, 21.197], [6.933, 2.817, 21.487], [1.605, 2.647, 19.219], [8.238, 6.31, 23.202], [7.5, 6.4, 19.494], [0.47, 8.312, 19.71], [5.633, 8.262, 17.835], [9.491, 9.741, 17.995], [9.456, 4.566, 22.847], [3.056, 8.264, 19.314], [8.037, 1.643, 15.114], [3.095, 1.064, 23.033], [0.018, 2.808, 22.143], [6.039, 6.27, 15.671], [6.933, 9.818, 21.49], [8.405, 4.612, 21.14], [2.498, 6.424, 21.2], [8.238, 9.812, 23.212], [0.017, 6.314, 22.146], [0.016, 9.812, 22.155], [6.042, 8.068, 22.114], [0.729, 4.561, 23.919], [4.036, 4.575, 21.2], [4.006, 1.072, 21.221], [6.508, 6.487, 17.633], [8.851, 4.649, 19.131], [6.422, 2.983, 17.517], [8.407, 1.843, 17.124], [9.454, 8.066, 22.855], [8.976, 8.051, 19.064], [3.097, 4.568, 23.031], [2.328, 6.299, 17.458], [1.986, 8.798, 14.709], [2.528, 9.884, 21.231], [8.849, 6.86, 11.967], [2.739, 4.595, 19.485], [3.016, 2.668, 15.447], [5.014, 9.823, 20.477], [0.729, 1.066, 23.929], [8.582, 0.832, 18.884], [6.797, 3.174, 15.579], [7.527, 2.898, 19.436], [10.463, 3.602, 19.27], [1.768, 2.813, 23.08], [0.728, 8.06, 23.927], [7.558, 9.663, 19.563], [1.555, 9.874, 19.157], [0.376, 1.009, 19.346], [4.045, 9.791, 16.418], [2.494, 2.657, 21.162], [5.877, 8.676, 15.099], [5.023, 8.224, 13.043], [7.244, 5.63, 11.29], [1.242, 9.156, 12.758], [6.919, 4.965, 13.076], [4.84, 9.518, 10.673], [3.689, 5.334, 12.874], [6.2, 0.933, 18.146], [9.118, 3.376, 14.059], [5.405, 4.829, 18.202], [3.495, 4.796, 15.528], [5.178, 4.862, 14.237], [7.844, 3.305, 12.55], [2.051, 3.142, 17.338], [8.352, 5.498, 15.039], [9.732, 8.969, 15.656], [1.923, 6.246, 14.485], [10.134, 6.217, 18.887]]}, "structure_after_r2SCAN": {"cell_angstrom": [10.5, 10.5, 29.0], "elements": "O O Si O Si Si Si O O O O Si O O O O O O O Si O Si O Si O Si Si O O Si O Si O O O O O Si O O Si O Si Si O O Si O O O O Si Si O O O Si O Si O O O O O O O O Si O Si Si O O O O O Hf O O Hf Hf Hf O O Hf O O O O O Hf O O Hf Hf Hf Hf O O O O O Hf O Hf O O O Hf O O O O O O O Hf Hf Hf Hf Hf O Hf Hf O O O O O O Hf O O Hf O O O Hf O O Hf O O O La O Mg Mg O O O O O O O Mg Mg O La La La O", "tags": "101011100100100101101010100100100100001110111010000001001110011101100010112121111111211222211212121111211221211222221111112121111111211112211111111111111111111111", "positions_angstrom": [[3.478, 1.359, 9.903], [4.858, 1.587, 7.54], [4.786, 6.604, 9.399], [4.294, 5.002, 6.618], [-0.381, 2.828, 13.923], [3.471, 0.221, 11.054], [3.503, 4.644, 11.537], [9.667, 4.363, 6.023], [8.791, 8.791, 8.166], [7.15, 10.589, 15.318], [9.619, 6.216, 7.686], [8.195, 3.984, 6.644], [3.938, 5.535, 10.218], [8.882, 0.385, 5.072], [7.023, 5.058, 6.287], [7.564, 8.159, 14.093], [2.601, 3.229, 5.807], [9.523, 9.482, 12.992], [7.939, 3.249, 10.694], [2.325, 1.642, 5.908], [9.905, 7.024, 15.142], [7.65, 1.052, 5.917], [2.072, 3.949, 11.192], [9.894, 7.629, 8.422], [2.077, 10.094, 11.368], [5.708, 5.776, 6.875], [1.197, 8.036, 6.147], [7.368, 5.142, 17.304], [0.794, 8.129, 7.744], [0.125, 5.529, 6.592], [5.722, 7.347, 10.561], [8.999, 10.402, 8.172], [2.305, 1.253, 7.511], [3.984, 2.937, 14.084], [0.942, 1.291, 5.165], [7.701, 0.554, 7.469], [5.988, 5.991, 8.463], [3.509, 1.893, 8.417], [6.336, 2.044, 13.259], [-0.259, 5.133, 11.55], [4.776, 2.292, 12.841], [0.524, 9.231, 5.294], [5.527, 8.748, 11.492], [10.212, 6.741, 11.456], [0.059, 2.634, 12.363], [8.339, 3.732, 8.24], [2.052, 10.201, 15.712], [3.242, 3.494, 8.427], [4.696, 9.592, 6.983], [5.389, 7.23, 6.214], [7.774, 2.646, 5.864], [4.857, 0.524, 6.282], [4.173, 8.086, 6.891], [-0.07, 3.195, 9.776], [3.883, 7.493, 8.385], [3.593, 0.827, 5.299], [8.861, 2.733, 9.5], [0.827, 7.397, 12.359], [0.486, 3.698, 11.197], [1.544, 5.079, 7.252], [6.196, 0.616, 5.384], [7.099, 9.2, 11.682], [4.116, 0.899, 12.407], [10.15, 7.36, 9.973], [0.556, 6.672, 5.526], [9.029, 1.045, 9.396], [4.65, 3.441, 11.664], [10.387, 0.167, 5.651], [2.803, 8.039, 6.03], [2.924, 4.26, 7.022], [8.237, 8.607, 12.693], [10.269, 0.291, 7.262], [4.355, 3.245, 20.547], [7.832, 1.513, 20.991], [5.443, 4.992, 22.01], [1.817, 1.15, 15.068], [1.168, 6.738, 22.987], [4.357, 6.745, 20.566], [9.564, 1.491, 14.691], [1.11, 6.997, 19.138], [3.015, 4.979, 17.482], [4.3, 10.425, 18.221], [7.747, 7.954, 17.115], [7.878, 8.406, 21.052], [8.853, 1.49, 22.764], [2.572, 1.171, 19.06], [1.058, 9.982, 16.996], [5.442, 1.492, 22.017], [7.639, 3.24, 23.111], [2.498, 8.49, 22.948], [6.331, 6.744, 21.392], [0.776, 3.756, 14.592], [3.948, 3.09, 16.953], [1.168, 10.236, 22.99], [3.376, 8.494, 21.1], [6.332, 3.241, 21.392], [1.045, 3.039, 19.151], [7.637, 6.734, 23.107], [6.94, 6.813, 19.408], [-0.063, 8.672, 19.691], [5.1, 8.66, 17.736], [9.133, 10.145, 18.024], [8.855, 4.99, 22.752], [2.471, 8.674, 19.196], [7.562, 1.993, 15.08], [2.494, 1.488, 22.938], [-0.583, 3.232, 22.048], [5.611, 6.651, 15.562], [6.332, 10.242, 21.395], [7.812, 5.033, 21.054], [1.907, 6.835, 21.106], [7.637, 10.236, 23.118], [-0.584, 6.738, 22.051], [-0.584, 10.236, 22.06], [5.441, 8.492, 22.019], [0.128, 4.985, 23.824], [3.45, 5.002, 21.126], [3.395, 1.483, 21.119], [6.0, 6.895, 17.526], [8.302, 5.063, 19.053], [5.9, 3.354, 17.453], [7.854, 2.233, 17.102], [8.854, 8.49, 22.76], [8.453, 8.453, 19.012], [2.496, 4.992, 22.936], [1.837, 6.644, 17.332], [1.692, 9.059, 14.613], [1.939, 10.284, 21.143], [8.649, 7.113, 11.978], [2.167, 5.001, 19.403], [2.51, 2.954, 15.428], [4.433, 10.238, 20.377], [0.128, 1.49, 23.834], [8.123, 1.253, 18.855], [6.28, 3.577, 15.5], [6.958, 3.323, 19.369], [9.885, 3.974, 19.138], [1.167, 3.237, 22.985], [0.127, 8.484, 23.832], [7.062, 10.097, 19.481], [0.897, 10.258, 18.995], [-0.211, 1.433, 19.345], [3.584, 10.231, 16.287], [1.902, 3.084, 21.084], [5.458, 9.041, 14.984], [4.864, 8.443, 12.894], [7.014, 6.086, 11.409], [0.984, 9.356, 12.684], [6.582, 5.204, 13.012], [4.654, 9.689, 10.544], [3.453, 5.519, 12.867], [5.616, 1.324, 18.088], [8.666, 3.627, 13.952], [4.896, 5.227, 18.101], [3.081, 5.056, 15.481], [4.842, 5.05, 14.271], [7.34, 3.481, 12.431], [1.541, 3.478, 17.287], [7.943, 5.821, 14.967], [9.282, 9.324, 15.598], [1.51, 6.517, 14.534], [9.606, 6.611, 18.813]]}, "run_times": ["melt and quench of 2 cells with the learned potential PET-MAD, 64 runs (162 atoms): 2,331 to 4,431 s each on 4 vCPUs (AMD EPYC, Intel Xeon).", "r²SCAN relaxation, 128 runs (162 atoms): 132 to 919 s each on 16 vCPUs (AMD EPYC, Intel Xeon).", "HSE06 single point, 4 runs (162 atoms): 407 to 680 s each on 16 vCPUs (AMD EPYC, Intel Xeon)."]}